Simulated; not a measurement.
{"formula": "Rh2Ir", "space_group": "P-3m1", "property": "Bader charges", "method": {"name": "r²SCAN, with Bader's analysis of the density", "program": "our DFT code", "known_error": "In our tests on over 100 crystals, our DFT code's and VASP's mean charges of an element differed by 0.01 e in the median, and by about 0.3 e at most, in perchlorates, where our DFT code's match a calculation with all the electrons."}, "notes": ["A Bader charge is not an oxidation state: in a salt it's usually smaller, and in an alloy it also counts how the atoms share the space.", "Our own script averages the atoms' charges, and gives any maximum of the density on a bond between two like atoms of a non-metal or metalloid to those atoms.", "Electrons between the atoms, as in an electride, count as an atom's unless the density has a maximum there.", "The values leave out spin–orbit coupling."], "caution": "The crystal's structure or ground state is in some doubt; see the notes after the results.", "structure": {"cell": {"a": 2.697, "c": 6.609}, "sites": [["Rh", "2d", "1/3", "2/3", 0.3325], ["Ir", "1a", 0, 0, 0]], "relaxed_in": "r²SCAN", "starting_structure": "a calculated one from the Alexandria database"}, "values": {"mean_charges_e": {"Rh": 0.04, "Ir": -0.07}, "mean_basin_volumes_Å3": {"Rh": 13.5, "Ir": 14.6}}, "ground_state": {"method": "r²SCAN", "program": "our DFT code", "energy_above_hull_meV_per_atom": 9, "magnetic_order": "none"}, "notes_on_the_results": {"notes": ["The remaining notes are on the crystal's structure and ground state.", "The crystal lies 9 meV per atom above another structure of this formula, one from Alexandria in space group Immm."]}, "run_times": {"this_property": ["Our DFT code, r²SCAN single point with Bader charges (3 atoms, 5,880 k-points): 14 s on 4 vCPUs (Intel Xeon)."]}}